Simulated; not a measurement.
{"formula": "CrCo", "space_group": "Pm-3m", "property": "orbital make-up of the electronic states", "method": {"name": "r²SCAN, with Löwdin's projections of the states", "program": "our DFT code", "known_error": "In our tests on 61 crystals, our DFT code and VASP agreed within 0.05 eV on a centre and 1 point on a share nine times in ten, but another choice of orbitals often changes a share by 10 to 60% of itself, and typically moves a centre by 0.1 eV, or by 0.3 for an early metal's d and 0.7 for a metal's p."}, "notes": ["Our DFT code projects the states on free atoms' orbitals, made orthogonal by Löwdin's method, and our own script averages over energy, so counts and shares are approximate.", "A shell's centre is the mean energy of the middle 80% of its filled states, over all its element's atoms, and its marks are the means around their 10% and 90% points. Its count includes its share of the bonds, so a formally empty shell has one too.", "Energies are from the Fermi level, and states are counted down to −12 eV, or −17 for Cr 3d. A shell may have gaps between its marks, so its centre is a mean and needn't be a level. Weight in a distant band can pull a mark far out, and the centre too.", "Densities of states are of both spins, and are converged to about 5%, except beside narrow peaks and in dips. Those at the Fermi level are averaged over about 0.1 eV, so beside a steep edge they take in its tail.", "The rest of the states lies in shells that aren't named, such as most elements' outer s, or in no orbital, as between the atoms. Most metals' empty p shells aren't projected on, so their neighbours' counts and shares take in part of that weight.", "The remaining notes are on the crystal's structure and ground state.", "r²SCAN puts the magnetic metals Cr, Fe and Co too low in energy beside many of their compounds, so one that has been made can seem unstable, most of all where that element is among its competing phases.", "r²SCAN can give a metal moments that are too large, or that the real one lacks, and can choose the wrong order."], "caution": "The crystal's structure or ground state is in some doubt; see the notes after the results.", "structure": {"cell": {"a": 2.835}, "sites": [["Cr", "1a", 0, 0, 0], ["Co", "1b", 0.5, 0.5, 0.5]], "relaxed_in": "r²SCAN", "starting_structure": "a calculated one from the Open Quantum Materials Database"}, "values": {"filled_shells": {"Cr 3d": {"electrons_per_atom": 5.2, "centre_eV": -2.05, "lower_mark_eV": -4.3, "upper_mark_eV": -0.4}, "Co 3d": {"electrons_per_atom": 7.7, "centre_eV": -2.33, "lower_mark_eV": -4.1, "upper_mark_eV": -1.0}}, "states_at_the_fermi_level_per_eV_per_atom": 0.6, "mean_states_per_eV_per_atom_in_ranges_from_the_fermi_level": {"−1.5 to 0 eV": 1.58, "−0.3 to 0 eV": 0.81, "0 to 0.3 eV": 0.53, "0 to 1.5 eV": 0.78}, "shares_at_the_fermi_level_percent": {"Cr 3d": 66, "Co 3d": 21, "the rest": 14}, "states_at_the_fermi_level_per_eV_per_atom_of_its_element": {"Cr 3d": 0.79, "Co 3d": 0.25}}, "ground_state": {"method": "r²SCAN", "program": "our DFT code", "energy_above_hull_meV_per_atom": 179, "magnetic_order": "ferromagnetic"}, "notes_on_the_results": {"notes": ["Within 1.5 eV of the Fermi level the density of states, per eV and atom and averaged over about 0.1 eV, is highest (2.72) at −1.30 eV. It stays above half of that from −1.83 to −0.73 eV, which reaches beyond those 1.5 eV. Within 1.5 eV of the Fermi level it is lowest (0.52) at +0.20 eV.", "The remaining notes are on the crystal's structure and ground state.", "The crystal's relaxation moved far from the starting structure.", "The crystal's relaxation began in space group Pmma with 4 atoms in the primitive cell, and ended within 0.03 Å of the higher symmetry of space group Pm-3m."]}, "run_times": {"this_property": ["Our DFT code, r²SCAN single point with density of states (4 atoms, 972 k-points, 5,888-point k-mesh for the density of states, spin-polarised): 70 s on 4 vCPUs (Intel Xeon)."]}}